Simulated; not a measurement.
{"formula": "Rb2CuBr3", "space_group": "Pnma", "property": "electric field gradients and quadrupole couplings", "method": {"name": "r²SCAN+rVV10", "program": "dft", "known_error": "In our tests on 74 crystals, 83 quadrupole couplings of various elements lay typically 10% from the measured ones, and within 25% four times in five, though small ones can be far off."}, "notes": ["The gradients are for atoms at rest. Vzz is the tensor's principal value of largest size. A coupling is the size of eQVzz/h, for the isotope's tabulated quadrupole moment Q (Stone, IAEA, INDC(NDS)-0833, 2021). A site's number counts its element's sites in the structure's order.", "The remaining notes are on the crystal's structure and ground state.", "r²SCAN+rVV10 puts Cu's and Ag's filled d levels too high, so such a compound's gap is typically 1 to 2 eV too narrow, and can close."], "caution": "Some of these results are doubtful; see the notes after them.", "values": {"sites": {"Rb1": {"Vzz_1e21_V_per_m2": 3.19, "asymmetry": 0.97, "isotope": "87Rb", "quadrupole_coupling_size_MHz": 10.3, "highest_NQR_line_MHz": 5.89}, "Rb2": {"Vzz_1e21_V_per_m2": 0.65, "asymmetry": 0.82, "isotope": "87Rb", "quadrupole_coupling_size_MHz": 2.09, "highest_NQR_line_MHz": 1.15}, "Cu": {"Vzz_1e21_V_per_m2": -1.94, "asymmetry": 0.77, "Vzz_axis": "at 34° to its shortest bond (to Br)", "isotope": "63Cu", "quadrupole_coupling_size_MHz": 10.3, "highest_NQR_line_MHz": 5.65}, "Br1": {"Vzz_1e21_V_per_m2": 14.2, "asymmetry": 0.23, "isotope": "79Br", "quadrupole_coupling_size_MHz": 106, "highest_NQR_line_MHz": 53.4}, "Br2": {"Vzz_1e21_V_per_m2": 18.6, "asymmetry": 0.56, "isotope": "79Br", "quadrupole_coupling_size_MHz": 138, "highest_NQR_line_MHz": 72.8}, "Br3": {"Vzz_1e21_V_per_m2": 14.3, "asymmetry": 0.35, "isotope": "79Br", "quadrupole_coupling_size_MHz": 107, "highest_NQR_line_MHz": 54.5}}}, "structure": {"cell": {"a": 12.979, "b": 4.334, "c": 13.535}, "sites": [["Rb", "4c", 0.0147, 0.25, 0.1749], ["Rb", "4c", 0.1745, 0.25, 0.5249], ["Cu", "4c", 0.2563, 0.25, 0.8103], ["Br", "4c", 0.1368, 0.25, 0.9502], ["Br", "4c", 0.2748, 0.25, 0.2203], ["Br", "4c", 0.4373, 0.25, 0.8625]], "relaxed_in": "r²SCAN+rVV10", "starting_structure": "a calculated one from the Materials Project"}, "ground_state": {"method": "r²SCAN+rVV10", "program": "dft", "energy_above_hull_meV_per_atom": 0, "magnetic_order": "none"}, "notes_on_the_results": {"notes": ["By Löwdin's projections, Cu's d orbitals hold 9.92 electrons, and dxy + dx²−y² − (dxz + dyz)/2 − dz² is 0.00, with z along the axis of Vzz. These counts move charge from anions to cations, so they compare only between sites with like neighbours, and to about 0.03 electron. A positive imbalance makes Vzz more positive, but uneven p orbitals, which aren't counted, often outweigh it.", "Where the asymmetry is near 1, Vzz's sign and axis say little."]}, "run_times": {"this_property": ["r²SCAN+rVV10 single point with electric field gradients (24 atoms, 48 k-points): 16 s on 16 vCPUs (AMD EPYC).", "r²SCAN+rVV10 single point (24 atoms, 48 k-points): 30 s on 16 vCPUs (AMD EPYC).", "Together these used 12 vCPU-minutes."]}}